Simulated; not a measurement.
{"subject": "Segregation of Si in place of Al to the Σ5 (310)[001] symmetric tilt boundary of RuAl (CsCl type)", "series": ["Guests in place of Al at the Σ5 (310)[001] symmetric tilt boundary of RuAl (CsCl type), in which the guest changes", "Si in place of Al at the grain boundaries of RuAl (CsCl type), in which the boundary changes"], "method": "Plane-wave PAW r²SCAN, at a cutoff of 450 eV, with no spin–orbit coupling, zero-point energy or entropy. The periodic cell has 156 sites and one guest for every 0.84 nm² of the boundary, 8.9 Å from its images. Its size is fixed, and its second boundary, whose atoms are held, is 12.5 Å away. The learned potential PET-MAD proposed forms at the boundary from 46 starts. r²SCAN relaxed 7 of those forms, mostly the likeliest to be lowest. The perfect crystal, in a cell of 128 sites, was searched likewise. Throughout, the perfect crystal included, the guest replaces one Al atom. It may prefer another sort of site, which isn't compared here. A guest beside a vacancy wasn't tried, and a large one may lie lower there. Relaxations ran to 0.015 eV/Å, looser than the program's default, on 4 k-points with a Gaussian smearing of 0.25 eV. Each energy is a single point on 26 k-points, at a smearing of 0.15 eV, with a search for lower electronic states, extrapolated to no smearing. In those the program solves a few k-points and interpolates to the rest, which isn't its default, and the search's trials take a coarser mesh. The other cells' meshes are about as dense. The other methods are such single points on r²SCAN's lowest structures, scaled to their own volume of RuAl: PBEsol (360 eV, lengths × 0.9975) and RPBE (360 eV, lengths × 1.0131). Neighbours are an element's atoms up to 1.25 times as far as its nearest. A segregation energy is a form's energy less that of the guest's lowest form in the perfect crystal, so a negative one means that the boundary binds it. Whether the guest would dissolve or precipitate isn't tested.", "known_errors": "In our tests on 6 cases in conducting compounds, twice the area moved the lowest segregation energy by 0.03 eV on average (3% of the mean size, and at most 0.05 eV), and the change in the work of separation by 0.02 eV on average (2% of the mean size, and at most 0.03 eV). Harder searches on other potentials found a form over 0.05 eV lower, in the bulk or at the boundary, in 1 of 20 random cases, and on the faces in 1 of 20. The wider cells were of NiAl, RuAl and TiN, the searches were in those, ZrN and TaN, and neither had a silicide or an antisite.", "lab_check": "Too few measurements could be compared to pass or fail our segregation energies in conducting compounds. Against the only one, a loosely measured free energy in NiAl, r²SCAN bound the guest too strongly, by 438% of the measured size.", "clean_boundary": {"method": "r²SCAN", "crystal": "CsCl type", "sigma": 5, "disorientation_deg": 36.87, "energy_J_m2": 1.424, "excess_volume_A": 0.25, "work_of_separation_J_m2": 3.66, "roomiest_hole_radius_A": 2.05, "roomiest_hole_radius_in_the_bulk_A": 1.67, "repeat_in_coincidence_cells": 1, "found_by": "A search of 759 trials on interatomic potentials, ranked by the learned PET-MAD, varied the grains' slide, the boundary's number of atoms and its repeat, at the crystal's composition. r²SCAN relaxed the lowest candidates, and this is the lowest of those that ended soundly, or the simplest that ties with it."}, "in_the_perfect_crystal": [{"form": "in place of Al", "r²SCAN": {"site_without_the_guest": {"neighbours": "8 Ru at a mean 2.58 Å and 6 Al at a mean 2.98 Å", "Voronoi_volume_A3": 13.3}, "guest_to_neighbours_A": {"Ru": [2.52, 2.52, 2.52, 2.53, 2.53, 2.53, 2.53, 2.53], "Al": [3.02, 3.02, 3.02, 3.02, 3.02, 3.02]}, "guest_Voronoi_volume_A3": 12.7, "largest_move_of_the_host_A": 0.06, "guest_Bader_charge_e": 0.58}}], "at_the_boundary": [{"form": "in place of Al, 2.5 Å from the plane", "such_places_per_nm2": 3.55, "r²SCAN": {"site_without_the_guest": {"neighbours": "7 Ru at a mean 2.53 Å and 5 Al at a mean 2.97 Å", "Voronoi_volume_A3": 13.3}, "guest_to_neighbours_A": {"Ru": [2.36, 2.39, 2.39, 2.49, 2.49, 2.56, 2.56], "Al": [2.76, 2.8, 3.02, 3.02, 3.35]}, "guest_Voronoi_volume_A3": 12.5, "largest_move_of_the_host_A": 0.13, "guest_Bader_charge_e": 0.7, "segregation_energy_eV": -0.28}}, {"form": "in place of Al, 1.5 Å from the plane (the tightest site)", "such_places_per_nm2": 3.55, "r²SCAN": {"site_without_the_guest": {"neighbours": "7 Ru at a mean 2.50 Å and 5 Al at a mean 2.96 Å", "Voronoi_volume_A3": 13.0}, "guest_to_neighbours_A": {"Ru": [2.34, 2.38, 2.38, 2.46, 2.46, 2.55, 2.55], "Al": [2.76, 2.79, 3.02, 3.02, 3.34]}, "guest_Voronoi_volume_A3": 12.3, "largest_move_of_the_host_A": 0.09, "guest_Bader_charge_e": 0.74, "segregation_energy_eV": -0.24}}, {"form": "in place of Al, 2.0 Å from the plane", "such_places_per_nm2": 3.55, "r²SCAN": {"site_without_the_guest": {"neighbours": "6 Ru at a mean 2.54 Å and 6 Al at a mean 2.91 Å", "Voronoi_volume_A3": 13.8}, "guest_to_neighbours_A": {"Ru": [2.36, 2.36, 2.48, 2.48, 2.59, 2.6], "Al": [2.61, 2.73, 2.76, 3.03, 3.03]}, "guest_Voronoi_volume_A3": 13.0, "largest_move_of_the_host_A": 0.08, "guest_Bader_charge_e": 0.16, "segregation_energy_eV": -0.01}}, {"form": "in place of Al, 0.9 Å from the plane", "such_places_per_nm2": 3.55, "r²SCAN": {"site_without_the_guest": {"neighbours": "7 Ru at a mean 2.54 Å and 5 Al at a mean 2.97 Å", "Voronoi_volume_A3": 13.5}, "guest_to_neighbours_A": {"Ru": [2.42, 2.42, 2.44, 2.44, 2.46, 2.46, 2.66], "Al": [2.73, 2.82, 3.06, 3.06, 3.4]}, "guest_Voronoi_volume_A3": 12.7, "largest_move_of_the_host_A": 0.12, "guest_Bader_charge_e": 0.5, "segregation_energy_eV": 0.04}}, {"form": "in place of Al, 2.6 Å from the plane", "such_places_per_nm2": 3.55, "r²SCAN": {"site_without_the_guest": {"neighbours": "8 Ru at a mean 2.59 Å and 5 Al at a mean 2.97 Å", "Voronoi_volume_A3": 13.4}, "guest_to_neighbours_A": {"Ru": [2.48, 2.48, 2.49, 2.49, 2.53, 2.53, 2.62, 2.62], "Al": [2.75, 3.01, 3.02, 3.02, 3.14]}, "guest_Voronoi_volume_A3": 12.7, "largest_move_of_the_host_A": 0.1, "guest_Bader_charge_e": 0.62, "segregation_energy_eV": 0.2}}, {"form": "in place of Al, 3.2 Å from the plane", "such_places_per_nm2": 3.55, "r²SCAN": {"site_without_the_guest": {"neighbours": "8 Ru at a mean 2.61 Å and 6 Al at a mean 2.95 Å", "Voronoi_volume_A3": 13.4}, "guest_to_neighbours_A": {"Ru": [2.49, 2.49, 2.51, 2.51, 2.56, 2.56, 2.67, 2.67], "Al": [2.78, 2.91, 3.02, 3.02, 3.05, 3.14]}, "guest_Voronoi_volume_A3": 12.9, "largest_move_of_the_host_A": 0.07, "guest_Bader_charge_e": 0.53, "segregation_energy_eV": 0.29}}, {"form": "in place of Al, 0.6 Å from the plane (the roomiest site)", "such_places_per_nm2": 3.55, "r²SCAN": {"site_without_the_guest": {"neighbours": "4 Ru at a mean 2.52 Å and 6 Al at a mean 2.82 Å", "Voronoi_volume_A3": 15.2}, "guest_to_neighbours_A": {"Ru": [2.34, 2.34, 2.43, 2.43], "Al": [2.67, 2.69, 2.76, 2.81, 3.03, 3.03]}, "guest_Voronoi_volume_A3": 14.4, "largest_move_of_the_host_A": 0.12, "guest_Bader_charge_e": 0.34, "segregation_energy_eV": 0.63}}], "lowest_form": {"segregation_energy_eV": {"r²SCAN": -0.28, "PBEsol": -0.27, "RPBE": -0.28}, "agreement": "The methods agree on the sign. In r²SCAN, PBEsol and RPBE the boundary binds the guest. They span 0.01 eV, or 4% of the largest."}, "cohesion": {"method": "The cell is parted at the weakest cut that was found for the clean boundary (others may be as weak) by 13 Å of vacuum, with a dipole correction, and relaxed. The change in the work of separation is the guest's energy on the faces less that in its lowest form at the boundary (Rice and Wang's measure), so a positive one strengthens it and a negative one embrittles it. This is ideal brittle parting, with no plasticity, and it matters only as far as the guest gathers there. r²SCAN relaxed 4 of the potential's forms on the faces.", "lab_check": "Too few measurements could be compared to pass or fail our changes to cohesion in conducting compounds. r²SCAN had the right sign for 0 of 2 guests that mechanical tests find to strengthen NiAl's boundaries, or for 2 of 2 with the guest left where the cut finds it. No other compound was checked.", "doubts": ["Some of these results are doubtful; see the notes after them."], "with_the_guest_in_its_lowest_form_on_or_just_under_either_face": {"form": "in place of Al, 1.9 Å beneath the outermost plane of a face that ends in Al, though open to the vacuum", "r²SCAN": {"site_without_the_guest": {"neighbours": "6 Ru at a mean 2.54 Å and 5 Al at a mean 2.97 Å"}, "guest_to_neighbours_A": {"Ru": [2.43, 2.43, 2.45, 2.45, 2.46, 2.46], "Al": [2.82, 2.83, 3.04, 3.04, 3.21]}, "largest_move_of_the_host_A": 0.11, "guest_Bader_charge_e": 0.54, "change_in_work_function_eV": -0.02, "segregation_energy_eV": -0.16}, "change_in_work_of_separation_eV_per_guest": {"r²SCAN": 0.12, "PBEsol": 0.19, "RPBE": 0.13}, "at_this_coverage": {"r²SCAN": {"J_m2": 0.02, "percent_of_the_clean_work": 0.6}}, "agreement": "The methods agree on the sign. In r²SCAN, PBEsol and RPBE it raises the work of separation of the boundary. They span 0.07 eV, or 37% of the largest."}, "with_the_guest_left_where_that_cut_finds_it": "the same form", "notes_on_the_results": {"doubts": ["In r²SCAN, PBEsol and RPBE, on the faces, the cell without the guest is magnetic, and the guest can change its moments."]}}, "structure": {"about": "The lowest form at the boundary, relaxed in r²SCAN, in Å, from the guest outwards. The boundary is normal to z.", "cell": [[8.949, 0.0, 0.0], [0.0, 9.433, 0.0], [0.0, 0.0, 25.033]], "atoms": "Si 0.00 0.00 0.00; Ru 0.00 -0.99 2.14; Ru -1.47 0.85 -1.68; Ru 1.47 0.85 -1.68; Ru -1.46 -1.93 -0.57; Ru 1.46 -1.93 -0.57; Ru 1.47 1.61 1.34; Ru -1.47 1.61 1.34; Al 0.00 2.67 -0.68; Al 0.00 -1.07 -2.59; Al -3.02 -0.01 0.05; Al 3.02 -0.01 0.05; Al 0.00 -3.17 1.09; Al 0.00 1.39 3.42; Ru 3.01 -1.05 2.24; Ru -3.01 -1.05 2.24; Al 0.00 1.84 -3.58; Al 2.98 2.66 -0.67; Al -2.98 2.66 -0.67; Al 2.98 -1.06 -2.56; Al -2.98 -1.06 -2.56; Al 0.00 3.66 1.98; Al 0.00 -3.83 -1.65; Al -2.98 -3.15 1.06; Al 2.98 -3.15 1.06; Ru 1.48 -0.43 4.22; Ru -1.48 -0.43 4.22; Ru 1.49 -0.08 -4.47; Ru -1.49 -0.08 -4.47; Ru 1.49 3.67 -2.55; Ru -1.49 3.67 -2.55; Ru -1.49 -3.17 3.17; Ru 1.50 -3.17 3.17; Al -2.97 1.40 3.41; Al 2.97 1.39 3.41; Ru -1.49 4.53 0.23; Ru 1.49 4.53 0.23; Ru 1.49 -2.91 -3.52; Ru -1.49 -2.91 -3.52; Ru -4.47 0.88 -1.73; Ru -4.47 -1.98 -0.61; Ru -4.47 1.67 1.39; Al 2.97 1.84 -3.59; Al -2.98 1.84 -3.59; Al -2.98 -3.84 -1.66; Al 2.98 -3.84 -1.66; Al 2.98 3.68 1.99; Al -2.98 3.68 1.99; Al 0.00 -2.25 5.18; Al 0.00 -1.92 -5.42; Ru -1.49 2.54 5.10; Ru 1.49 2.54 5.10; Ru -4.47 -0.42 4.25; Al 0.00 0.68 6.17; Ru 1.49 2.77 -5.47; Ru -1.49 2.77 -5.47; Ru 4.47 -0.08 -4.47; Ru 4.47 3.67 -2.55; Ru -4.47 -3.18 3.18; Ru -4.47 4.53 0.22; Al 0.00 4.60 -4.41; Al 0.00 4.52 4.50; Al -2.98 -2.25 5.19; Al 2.98 -2.25 5.19; Al 0.00 0.86 -6.34; Ru 4.47 -2.91 -3.53; Al 2.98 -1.92 -5.42; Al -2.98 -1.92 -5.42; Al -2.97 0.69 6.16; Al 2.98 0.69 6.16; Al 2.98 4.60 -4.41; Al -2.98 4.60 -4.41; Al -2.98 4.52 4.50; Al 2.98 4.52 4.50; Al 2.98 0.86 -6.34; Al -2.99 0.86 -6.34; Ru -4.47 2.54 5.08; Ru -1.49 -1.22 7.04; Ru 1.49 -1.22 7.04; Ru 1.49 -3.84 -6.27; Ru -1.49 -3.84 -6.27; Ru -1.49 -4.04 6.24; Ru 1.49 -4.04 6.24; Ru 4.47 2.77 -5.47; Ru 1.49 -0.99 -7.42; Ru -1.49 -0.99 -7.42; Al 0.00 3.46 7.09; Al 0.00 3.80 -7.33; Ru 1.49 1.62 8.04; Ru -1.49 1.62 8.04; Ru -4.47 -1.22 7.04; Al 2.99 3.46 7.09; Al -2.99 3.46 7.09; Al 0.00 -2.97 -8.00; Ru 4.47 -3.85 -6.27; Ru 1.49 1.98 -8.27; Ru -1.49 1.98 -8.27; Al 0.00 -3.06 8.10; Ru -4.47 -4.04 6.23; Ru 4.47 -0.99 -7.42; Al 2.98 3.80 -7.33; Al -2.98 3.80 -7.33; Al 0.00 -0.30 8.92; Al 2.98 -2.97 -8.00; Al -2.98 -2.97 -8.00; Al 0.00 0.15 -9.10; Al 2.98 -3.06 8.10; Al -2.98 -3.06 8.10; Ru -4.47 1.62 8.04; Al 2.98 -0.30 8.92; Al -2.98 -0.30 8.92; Al 2.98 0.15 -9.10; Al -2.98 0.15 -9.10; Ru 4.47 1.98 -8.27; Ru 1.49 4.45 8.98; Ru -1.49 4.45 8.98; Al 0.00 2.60 9.94; Ru 1.49 -2.13 9.96; Ru -1.49 -2.13 9.96; Ru 1.49 -4.70 -9.35; Ru -1.49 -4.70 -9.35; Ru 0.00 2.59 -10.27; Al 2.98 2.60 9.94; Al -2.99 2.60 9.94; Al 0.00 -2.16 -10.52; Ru 1.49 0.66 10.80; Ru -1.49 0.66 10.80; Ru 4.47 4.45 8.98; Ru 2.98 2.59 -10.27; Ru -2.98 2.59 -10.27; Ru 4.47 -2.13 9.96; Al 2.98 -2.16 -10.52; Al -2.98 -2.16 -10.52; Ru 1.49 -0.13 -11.12; Ru -1.49 -0.13 -11.12; Ru 4.47 -4.70 -9.35; Al 0.00 -4.06 10.85; Ru 4.47 0.67 10.79; Al 0.00 -1.12 11.85; Al 2.98 -4.06 10.85; Al -2.98 -4.06 10.85; Ru 4.47 -0.13 -11.12; Al 2.98 -1.12 11.85; Al -2.98 -1.12 11.85; Al 0.00 4.68 -11.47; Ru 1.49 3.50 11.90; Ru -1.49 3.50 11.90; Al 0.00 1.54 -12.46; Al 2.98 4.68 -11.47; Al -2.98 4.68 -11.47; Ru 1.49 -2.99 -12.30; Ru -1.49 -2.99 -12.30; Al 2.98 1.54 -12.46; Al -2.98 1.54 -12.46; Ru 4.47 3.50 11.90; Ru 4.47 -2.99 -12.30"}, "run_times": ["relaxations with the learned potential PET-MAD, which propose the guest's sites, 3 runs (128 to 156 atoms): 38 to 183 s each on 16 vCPUs (AMD EPYC, Intel Xeon).", "r²SCAN relaxation, 11 runs (128 to 156 atoms): 93 to 225 s each on 8 vCPUs (AMD EPYC).", "r²SCAN single point, with a search for lower electronic states, in the DFT code (128 atoms): 162 s on 16 vCPUs (AMD EPYC).", "r²SCAN single point, with a search for lower electronic states, in the DFT code, 13 runs (128 to 156 atoms): 28 to 248 s each on one H200.", "PBEsol stresses of the perfect crystal, for its lattice, in the DFT code (2 atoms): 5 s on 16 vCPUs (AMD EPYC).", "PBEsol single point, with a search for lower electronic states, in the DFT code (128 atoms): 84 s on 16 vCPUs (AMD EPYC).", "PBEsol single point, with a search for lower electronic states, in the DFT code, 4 runs (128 to 156 atoms): 17 to 104 s each on one H200.", "RPBE stresses of the perfect crystal, for its lattice, in the DFT code (2 atoms): 5 s on 16 vCPUs (AMD EPYC).", "RPBE single point, with a search for lower electronic states, in the DFT code (128 atoms): 141 s on 16 vCPUs (AMD EPYC).", "RPBE single point, with a search for lower electronic states, in the DFT code, 2 runs (128 to 156 atoms): 20 to 21 s each on one H100.", "RPBE single point, with a search for lower electronic states, in the DFT code, 3 runs (156 atoms): 27 to 78 s each on one H200.", "r²SCAN relaxation, in which at least one calculation stopped for want of memory: 240 s on 8 vCPUs (AMD EPYC).", "r²SCAN relaxation (156 atoms): 448 s on 16 vCPUs (AMD EPYC).", "r²SCAN relaxation, 6 runs (156 atoms): 21 to 31 s each on one H200.", "r²SCAN relaxation (156 atoms): 39 s on one H100.", "r²SCAN single point, with a search for lower electronic states, in the DFT code (156 atoms): 3,758 s on 32 vCPUs (AMD EPYC).", "PBEsol single point, with a search for lower electronic states, in the DFT code (156 atoms): 96 s on one H100."]}